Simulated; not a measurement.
{"formula": "HfTiN", "space_group": "P3m1", "property": "band gap", "method": {"name": "HSE06, without phonons or spin–orbit coupling", "program": "dft", "known_error": "In our tests HSE06 left no gap in two magnets that are measured to have one of about 1 eV or more."}, "notes": ["The calculation keeps the crystal's symmetry, so it could miss a gap that needs orbitals or charges to order, or atoms to pair."], "caution": "The crystal's structure or ground state is in some doubt; see the notes after the results.", "values": {"band_gap_eV": 0.0}, "structure": {"cell": {"a": 3.122, "c": 4.969}, "sites": [["Hf", "1a", 0, 0, 0], ["Ti", "1b", "1/3", "2/3", 0.4912], ["N", "1c", "2/3", "1/3", 0.2644]], "relaxed_in": "r²SCAN", "starting_structure": "a calculated one from the Alexandria database"}, "ground_state": {"method": "r²SCAN", "program": "dft", "energy_above_hull_meV_per_atom": 65, "band_gap_eV": 0.0, "band_gap_with_spin_orbit_eV": 0.0, "magnetic_order": "ferromagnetic", "kind_of_order_is_decided_in_this_method": false}, "notes_on_the_results": {"notes": ["Neither spin has a gap at the Fermi level in HSE06.", "The remaining notes are on the crystal's structure and ground state.", "Another structure of this formula, one from OQMD in space group Cmmm, lies 46 meV per atom below the crystal.", "The magnetic order is undecided, since the lowest states are too close to rank with confidence. DFT often gives a metal weak moments that the real one lacks, so this one's may not be real."]}, "run_times": {"this_property": ["HSE06 single point with band energies, 2 runs (3 atoms, 450 k-points, bands at 2 k-points, spin-polarised): 27 to 35 s each on 16 vCPUs (AMD EPYC).", "PBEsol+U single point, 6 runs (3 atoms, 75 k-points, spin-polarised): 6 to 7 s each on 4 vCPUs (AMD EPYC), summing to 37 s.", "PBEsol+U search for the lowest filling of the orbitals (3 atoms, 75 k-points, spin-polarised, light settings): 12 s on 4 vCPUs (AMD EPYC).", "Together these used 20 vCPU-minutes."]}}